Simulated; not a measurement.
{"formula": "TiFeAl2", "space_group": "F-43m", "property": "optical response and colour of a metal", "method": {"name": "r²SCAN", "program": "dft", "known_error": "In our tests on 21 metals, its reflectance near 633 nm missed the measured one by 4 percentage points in the median, but by 19 to 28 in copper, TiN and AuAl₂, and in an earlier test by 38 in VN."}, "notes": ["The spectrum is that of independent particles, without local fields or spin–orbit coupling. The free electrons' damping isn't calculated, but taken as 0.1 eV. The transitions between bands are smeared by 0.1 eV, and their lifetimes, which would smooth peaks and dips, are left out.", "A reflectance is a flat surface's at normal incidence, and the colour is that of its mirror reflection in daylight. They and ε are means over polarisations. The film is free-standing and has that mean ε, and the sunlight is AM1.5G. The sphere is far smaller than the wavelength, and a value for a range is a mean over photon energy.", "These are the figures of the magnetic order that is given, and can change much with that order. The plasma energy and colour can be far off if the moments are false. Its magnetic order, with its orbitals, has less symmetry than the structure, and so adds to any difference between polarisations. Domains, or warmth, would average that part out.", "The lowest plasmon is taken as the first energy at which ε₁ rises through zero with an ε₂ under 2, or under 5 if that zero is sharp. The strongest peak of energy loss can lie far higher. Over 8 eV ε₁ often grazes zero, so the plasmon can be many eV wide, and another zero could have counted. Its energy hasn't been tested against measurement.", "The remaining notes are on the crystal's structure and ground state.", "r²SCAN puts the magnetic metals Cr, Fe and Co too low in energy beside many of their compounds, so one that has been made can seem unstable, most of all where that element is among its competing phases.", "r²SCAN can give a metal moments that are too large, or that the real one lacks, and can choose the wrong order."], "caution": "The crystal's structure or ground state is in some doubt; see the notes after the results.", "structure": {"cell": {"a": 6.036}, "sites": [["Ti", "4a", 0, 0, 0], ["Fe", "4c", 0.25, 0.25, 0.25], ["Al", "4b", 0.5, 0.5, 0.5], ["Al", "4d", 0.75, 0.75, 0.75]], "relaxed_in": "r²SCAN", "starting_structure": "a calculated one from the Open Quantum Materials Database"}, "values": {"unscreened_plasma_energy_of_free_electrons_eV": 1.61, "polarisation_of_plasmon_and_onset": "in the direction in which the crystal conducts best", "lowest_plasmon_eV": 18.13, "interband_onset_eV": null, "reflectance_percent": {"450 nm": 47, "550 nm": 50, "633 nm": 55, "650 nm": 56}, "permittivity_at_633_nm": {"ε1": 2.8, "ε2": 24}, "interband_ε2": {"0.5 eV": 42, "0.75 eV": 21, "1 eV": 28, "1.25 eV": 38, "1.5 eV": 38, "2 eV": 23, "3 eV": 19, "5 eV": 11}, "colour_CIELAB": {"L*": 77, "a*": 2, "b*": 3, "C*": 3}, "sunlight_absorbed_by_an_opaque_piece_percent": 45, "daylight_through_a_10_nm_film_percent": 22, "width_of_hyperbolic_range_eV": null, "absorption_of_a_small_sphere_in_water_um2_per_um3": {"400 to 700 nm": 12, "700 to 1350 nm": 3.1}, "mean_interband_ε2_from_800_to_2500_nm": 32}, "ground_state": {"method": "r²SCAN", "program": "dft", "energy_above_hull_meV_per_atom": 87, "magnetic_order": "antiferromagnetic"}, "notes_on_the_results": {"notes": ["The free electrons' plasma energy is 1.61 eV (1.8 at 39° from b, 1.8 at 37° from c and 1.3 at 55° from a). The plasmon is given for light polarised in the direction in which the crystal conducts best. That polarisation's ε₁ first rises through zero at 0.19 eV, but with an ε₂ of 56 that is too damped to count as a plasmon. The lowest zero that is sharp, or has little loss, is the plasmon at 18.13 eV.", "Up to 8 eV, the mean ε₂ of the transitions between bands has local peaks of 43 at 0.5 eV and 41 at 1.4 eV. For light polarised in the direction in which the crystal conducts best, the ε₂ of the transitions between bands is already over 1 at 0.3 eV, the lowest energy that is looked at, so no onset is given. A clear window, in which it stays under 1 just above the plasmon, is looked for only where the plasmon lies under 5 eV.", "At 633 nm, depending on the polarisation, the reflectance runs from 53 to 59%, a contrast of 6 points.", "The absorption of a small sphere of it in water has no strong, clear peak between 0.5 and 5 eV, but rises to 46 μm² per μm³ by 5 eV. The sphere's plasmon needs ε₁ near −3.5 and a small ε₂.", "From 4.11 eV to 4.38 eV, ε₁ is negative for one polarisation and positive for another, and that is the widest of several such stretches. But to count as hyperbolic it has to be larger in size than ε₂ in both, and no such range is 0.05 eV wide. Within that stretch it comes nearest at 4.24 eV, where ε is −0.78 + 14i at 45° from a and 1.6 + 15i at 55° from b.", "The order of its spins splits polarisations that the structure makes alike, so its contrast between polarisations and any hyperbolic range may owe something to that order, and aren't given as values.", "The remaining notes are on the crystal's structure and ground state.", "In its magnetic order, a distortion strains the crystal by up to 0.2%, which is averaged out in the structure that is given."]}, "run_times": {"this_property": ["r²SCAN single point with independent-particle optics (8 atoms, 2,048 k-points, 90 bands, k·p interpolation between the k-points, spin-polarised): 77 s on 16 vCPUs (AMD EPYC)."]}}